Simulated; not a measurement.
{"formula": "MoP", "space_group": "P-6m2", "property": "dilute substitutional solute", "of": {"solute": "Ru"}, "method": {"name": "r²SCAN supercell, relaxed in a fixed cell and corrected for its strain", "program": "dft", "known_error": "In pure non-magnetic metals, plain r²SCAN missed 22 measured heats of solution by 0.13 eV on average and up to 0.5, 32 changes of volume by 0.6 Å³ and up to 3.8, with transition metals' the worst, and 18 bindings with a vacancy by 0.07 eV and up to 0.2, and all three heats at saturation were 0.3 to 0.7 eV too high; no compound was checked."}, "notes": ["One atom of Ru took the place of one of Mo or P in a supercell of 54 atoms that repeats every 9.5 Å, and the atoms were relaxed in the fixed cell. Each of two unlike sites was calculated.", "No site between the atoms was calculated. Each relaxation kept its starting symmetry, so a lower form with less would have been missed. Zero-point motion and the entropy of vibrations are left out."], "structure": {"cell": {"a": 3.235, "c": 3.182}, "sites": [["Mo", "1a", 0, 0, 0], ["P", "1d", "1/3", "2/3", 0.5]], "relaxed_in": "r²SCAN", "starting_structure": "a measured one from the Crystallography Open Database"}, "values": {"replaces": "Mo", "heat_of_solution_from_its_element_eV": -0.33, "chemical_potential_of_the_replaced_atom_for_that_heat_from_its_element_eV": -1.16, "heat_of_solution_at_saturation_eV": 0.67, "change_of_volume_Å3_per_solute_atom": -1.4, "strongest_binding_with_a_neighbouring_vacancy_that_is_not_rare_at_that_chemical_potential_eV": 0.17, "that_vacancy_is_of": "Mo"}, "ground_state": {"method": "r²SCAN", "program": "dft", "energy_above_hull_meV_per_atom": 0, "magnetic_order": "none"}, "notes_on_the_results": {"notes": ["Its heat of solution on Mo is −0.33 eV, counted from hcp Ru (space group P6_3/mmc), so dissolving it gives off heat. That is for the growth of the host that favours the solute most, with a chemical potential, counted from the element at 0 K, of −1.16 eV for Mo, in equilibrium with solid MoP₂ from the Materials Project. It would be 3.21 eV on P, in the growth that favours each. So those differences aren't site preferences. In a growth in which the host is poorest in Mo, the Ru prefers the site of Mo to that of P by 4.71 eV. In a growth in which the host is poorest in P, the Ru prefers the site of Mo to that of P by 2.38 eV. At saturation the heat on Mo is 0.67 eV, with chemical potentials, counted from the elements at 0 K, of −0.45 eV for Ru and −0.61 eV for Mo, in equilibrium with solid RuP from the Materials Project. The higher that is, the less dissolves.", "Relaxing moves the nearest atoms: 6 P by 0.01 Å outwards on average. By the cell's stress and the host's bulk modulus, each atom of Ru would shrink the crystal by 1.4 Å³, or 10% of a mean atom's volume. The Ru has next to no moment.", "Its binding energy with a vacancy of Mo at 3.23 Å is 0.17 eV, so they attract. There the Ru, which is on Mo, hardly moves towards the empty site or away. With other neighbours it is 0.70 eV for P at 2.45 Å and −0.18 eV for Mo at 3.18 Å. Each is counted from the solute and the vacancy in cells of their own, with every cell corrected for its strain. A lone vacancy takes 1.27 eV on Mo and 2.91 eV on P, in the growth for which the heat of solution is given. A kind that takes over 0.3 eV more than the cheapest is rare, and its binding doesn't count."]}, "run_times": {"this_property": ["Choice of a supercell: 3 s on 16 vCPUs (AMD EPYC).", "r²SCAN single point, 3 runs (2 atoms, 18×18×18 k-mesh): 6 to 9 s each on 4 vCPUs (AMD EPYC), summing to 21 s.", "r²SCAN single point, 17 runs: from 35 s (54 atoms, 3×3×3 k-mesh, spin-polarised) to 3.4 min (53 atoms, 6×6×6 k-mesh) on 16 vCPUs (AMD EPYC), summing to 21 min.", "r²SCAN relaxation in a fixed cell, 14 runs (3×3×3 k-mesh): from 22 s to 1.8 min (both of those: 54 atoms, 4 steps) on 16 vCPUs, summing to 8.6 min.", "Together these used 8.0 vCPU-hours.", "Its runs, timed or not, include those on the perfect crystal, but not any shared ones behind its elements' energies and its competing phases."]}}